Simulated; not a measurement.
{"formula": "Zr2Ni3RhSi4", "space_group": "P-4m2", "property": "magnetic moments under pressure", "method": {"name": "r²SCAN, from cells of slightly less and more volume with the shape and atoms relaxed, at 0 K", "program": "dft", "known_error": "In our tests of r²SCAN on three strongly magnetic metals, the net moment's fall with pressure was within 12% of the measured one in two of them, but three times too small in YFe₂, and in 29 crystals whose d ln m/d ln V was 1 or more, another meta-GGA found no magnetic order in half, and typically differed by a factor of two in the rest."}, "caution": "The crystal's structure or ground state is in some doubt; see the notes after the results.", "values": {"log_moment_slope_with_log_volume": null, "hydrostatic_bulk_modulus_GPa": 190}, "structure": {"cell": {"a": 3.849, "c": 9.388}, "sites": [["Zr", "2g", 0, 0.5, 0.2601], ["Ni", "1a", 0, 0, 0], ["Ni", "2g", 0, 0.5, 0.6225], ["Rh", "1b", 0.5, 0.5, 0], ["Si", "1c", 0.5, 0.5, 0.5], ["Si", "1d", 0, 0, 0.5], ["Si", "2g", 0, 0.5, 0.8581]], "relaxed_in": "r²SCAN", "starting_structure": "a calculated one from the Alexandria database"}, "ground_state": {"method": "r²SCAN", "program": "dft", "energy_above_hull_meV_per_atom": 10, "magnetic_order": "antiferromagnetic"}, "notes_on_the_results": {"notes": ["With 2% less and more volume (steps of 0.02 in ln V), and the shape and atoms relaxed, in the same magnetic order, the pressure changes by +3.96 and −3.63 GPa, which is a bulk modulus of 190 GPa. Each 1% of volume changes a by 0.37% and c by 0.26%.", "The moments are too weak for a slope, at 0.049 μB per atom. From the squeezed cell to the stretched one, the integral of the spin density's size is 0.044, 0.049 and 0.054 μB per atom.", "The remaining notes are on the crystal's structure and ground state.", "Only some starts reach its moments, and DFT often gives such a metal moments that the real one lacks, so this one's may not be real."]}, "run_times": {"this_property": ["r²SCAN relaxation in a fixed cell, 7 runs (20 atoms, 392 k-points, spin-polarised): from 82 s (2 steps) to 2.6 min (4 steps) on 16 vCPUs (Intel Xeon), summing to 14 min."]}}